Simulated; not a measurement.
{"formula": "Rb2K3TlBr6", "space_group": "C2/m", "property": "orbital make-up of the electronic states", "method": {"name": "r²SCAN+rVV10, with Löwdin's projections of the states", "program": "our DFT code", "known_error": "In our tests on 61 crystals, our DFT code and VASP agreed within 0.05 eV on a centre and 1 point on a share nine times in ten, but another choice of orbitals often changes a share by 10 to 60% of itself, and typically moves a centre by 0.1 eV, or by 0.3 for an early metal's d and 0.7 for a metal's p."}, "notes": ["Our DFT code projects the states on free atoms' orbitals, made orthogonal by Löwdin's method, and our own script averages over energy, so counts and shares are approximate.", "A shell's centre is the mean energy of the middle 80% of its filled states, over all its element's atoms, and its marks are the means around their 10% and 90% points. Its count includes its share of the bonds, so a formally empty shell has one too.", "Energies are from the valence-band top, and states are counted down to −17 eV. A shell may have gaps between its marks, so its centre is a mean and needn't be a level. Weight in a distant band can pull a mark far out, and the centre too.", "The shares of the highest filled and the lowest empty state are means over any states that are degenerate with them. Those within 0.3 eV can differ, since a flatter band nearby can outweigh that state.", "The rest of the states lies in shells that aren't named, such as most elements' outer s, or in no orbital, as between the atoms. Most metals' empty p shells aren't projected on, so their neighbours' counts and shares take in part of that weight.", "These states are calculated without spin–orbit coupling, which would split Br 4p, Rb 4p and Tl 6p.", "The remaining notes are on the crystal's structure and ground state.", "Without spin–orbit coupling, the gap in r²SCAN+rVV10 of a halide of Tl or Pb is typically about 10% too narrow.", "With spin–orbit coupling a gap in r²SCAN+rVV10 is usually too narrow, so it needn't be nearer the real one than the gap without."], "structure": {"cell": {"a": 20.533, "b": 4.693, "c": 9.43, "beta": 103.7}, "sites": [["Rb", "4i", 0.3344, 0, 0.1692], ["K", "2a", 0, 0, 0], ["K", "4i", 0.3334, 0, 0.6663], ["Tl", "2c", 0, 0, 0.5], ["Br", "4i", 0.1639, 0, 0.0902], ["Br", "4i", 0.1675, 0, 0.574], ["Br", "4i", 0.4966, 0, 0.7517]], "relaxed_in": "r²SCAN+rVV10", "starting_structure": "a calculated one from the Alexandria database"}, "values": {"filled_shells": {"Rb 4p": {"electrons_per_atom": 6.0, "centre_eV": -9.35, "lower_mark_eV": -9.4, "upper_mark_eV": -9.3}, "K 3p": {"electrons_per_atom": 6.0, "centre_eV": -12.06, "lower_mark_eV": -12.2, "upper_mark_eV": -12.0}, "Tl 6s": {"electrons_per_atom": 1.9, "centre_eV": -3.27, "lower_mark_eV": -4.1, "upper_mark_eV": -0.1}, "Tl 6p": {"electrons_per_atom": 0.8, "centre_eV": null, "lower_mark_eV": null, "upper_mark_eV": -1.2}, "Br 4p": {"electrons_per_atom": 5.7, "centre_eV": -1.14, "lower_mark_eV": -1.6, "upper_mark_eV": -0.8}}, "shares_within_0.3_eV_of_the_valence_band_top_percent": {"Br 4p": 73, "Tl 6s": 24, "the rest": 2}, "shares_within_0.3_eV_of_the_conduction_band_bottom_percent": {"Tl 6p": 63, "Br 4p": 7, "the rest": 29}, "shares_of_the_highest_filled_state_percent": {"Br 4p": 75, "Tl 6s": 24, "the rest": 1}, "shares_of_the_lowest_empty_state_percent": {"Tl 6p": 57, "Br 4p": 5, "the rest": 38}}, "ground_state": {"method": "r²SCAN+rVV10", "program": "our DFT code", "energy_above_hull_meV_per_atom": 9, "magnetic_order": "none"}, "notes_on_the_results": {"notes": ["Part of Tl 6p lies far down, among the s bands, which pull its lower mark down to −13.4 eV, and can pull its centre too, which comes out at −3.17 eV, so neither is given as a value.", "The highest energy at which Rb 4p holds most of the states is −9.25 eV, and the next band begins 5.15 eV above that. The highest energy at which K 3p holds most of the states is −11.90 eV, and the next band begins 2.20 eV above that."]}, "run_times": {"this_property": ["Our DFT code, r²SCAN+rVV10 single point with density of states (12 atoms, 108 k-points, 864-point k-mesh for the density of states): 89 s on 16 vCPUs (Intel Xeon)."]}}